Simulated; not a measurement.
{"formula": "HfFe6Zn6", "space_group": "Immm", "property": "orbital make-up of the electronic states", "method": {"name": "r²SCAN, with Löwdin's projections of the states", "program": "our DFT code", "known_error": "In our tests on 61 crystals, our DFT code and VASP agreed within 0.05 eV on a centre and 1 point on a share nine times in ten, but another choice of orbitals often changes a share by 10 to 60% of itself, and typically moves a centre by 0.1 eV, or by 0.3 for an early metal's d and 0.7 for a metal's p."}, "notes": ["Our DFT code projects the states on free atoms' orbitals, made orthogonal by Löwdin's method, and our own script averages over energy, so counts and shares are approximate.", "A shell's centre is the mean energy of the middle 80% of its filled states, over all its element's atoms, and its marks are the means around their 10% and 90% points. Its count includes its share of the bonds, so a formally empty shell has one too.", "In our tests against measurement (in arXiv:1505.05245 and arXiv:2007.11150), r²SCAN put the d states of Zn and Cd 1.6 to 3.2 eV too high.", "Energies are from the Fermi level, and states are counted down to −12 eV, or −17 for Hf 5d and Zn 3d. A shell may have gaps between its marks, so its centre is a mean and needn't be a level. Weight in a distant band can pull a mark far out, and the centre too.", "Densities of states are of both spins, and are converged to about 5%, except beside narrow peaks and in dips. Those at the Fermi level are averaged over about 0.1 eV, so beside a steep edge they take in its tail.", "The rest of the states lies in shells that aren't named, such as most elements' outer s, or in no orbital, as between the atoms. Most metals' empty p shells aren't projected on, so their neighbours' counts and shares take in part of that weight.", "These states are calculated without spin–orbit coupling, which would split Hf 5d.", "The remaining notes are on the crystal's structure and ground state.", "r²SCAN puts the magnetic metals Cr, Fe and Co too low in energy beside many of their compounds, so one that has been made can seem unstable, most of all where that element is among its competing phases.", "r²SCAN can give a metal moments that are too large, or that the real one lacks, and can choose the wrong order."], "values": {"filled_shells": {"Hf 5d": {"electrons_per_atom": 3.4, "centre_eV": -2.22, "lower_mark_eV": -5.8, "upper_mark_eV": -0.4}, "Fe 3d": {"electrons_per_atom": 6.9, "centre_eV": -2.38, "lower_mark_eV": -4.3, "upper_mark_eV": -0.7}, "Zn 3d": {"electrons_per_atom": 10.0, "centre_eV": -7.36, "lower_mark_eV": -7.8, "upper_mark_eV": -6.9}}, "states_at_the_fermi_level_per_eV_per_atom": 0.53, "mean_states_per_eV_per_atom_in_ranges_from_the_fermi_level": {"−1.5 to 0 eV": 0.88, "−0.3 to 0 eV": 0.68, "0 to 0.3 eV": 0.47, "0 to 1.5 eV": 0.53}, "shares_at_the_fermi_level_percent": {"Fe 3d": 58, "Hf 5d": 10, "Zn 3d": 1, "the rest": 30}, "states_at_the_fermi_level_per_eV_per_atom_of_its_element": {"Hf 5d": 0.71, "Fe 3d": 0.67, "Zn 3d": 0.016}}, "structure": {"cell": {"a": 4.838, "b": 8.503, "c": 8.56}, "sites": [["Hf", "2a", 0, 0, 0], ["Fe", "4j", 0.5, 0, 0.2148], ["Fe", "8k", 0.25, 0.25, 0.25], ["Zn", "4g", 0, 0.3489, 0], ["Zn", "4h", 0, 0.2921, 0.5], ["Zn", "4i", 0, 0, 0.3384]], "relaxed_in": "r²SCAN", "starting_structure": "a calculated one from the Alexandria database"}, "ground_state": {"method": "r²SCAN", "program": "our DFT code", "energy_above_hull_meV_per_atom": 96, "magnetic_order": "ferromagnetic"}, "notes_on_the_results": {"notes": ["Within 1.5 eV of the Fermi level the density of states, per eV and atom and averaged over about 0.1 eV, is highest (1.11) at −1.15 eV. Within 1.5 eV of the Fermi level it is lowest (0.43) at +0.70 eV."]}, "run_times": {"this_property": ["Our DFT code, r²SCAN single point with density of states (13 atoms, 9×9×9 k-mesh, 16×16×16 k-mesh for the density of states, spin-polarised): 2.8 min on 16 vCPUs (AMD EPYC)."]}}